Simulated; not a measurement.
{"series": "Wet etching of Si(OH)₃–SiH₃, with no further water molecules", "what_changes": "the etchant", "about": "These values are gathered from the members' own records, and the series may have further members that aren't given here. A pair of members is compared in the methods that have both. The methods disagree on it if two put it in opposite orders, each by more than any stated margin, and it's otherwise too close to tell if one is within that margin. Signs are counted likewise. A percentage is null where the mean size is within the margin. Agreement between methods doesn't show that they're right.", "quantities": [{"quantity": "the free-energy barrier at 25 °C, in kJ/mol, as the largest rise from the separate reactants, their complex or an intermediate", "methods_and_checks": ["Each cluster is a free molecule, whose name gives the bond that breaks after a dash, or as atoms 1 and 2 of its SMILES, and one step's rate isn't a film's etch rate. The functionals' values are def2-TZVPD single points by PySCF 2.15.1, in SMD water unless another continuum is named, on B3LYP-D4's structures, which a learned potential proposed, and with B3LYP-D4's vibrations. Any CCSD(T) is Psi4 1.11's DLPNO, with MP2's correction to the basis limit and ωB97M-V's solvation. The separate reactants are the cluster alone, and the etchant with its waters, each at 1 mol/L but for water, which is pure. Every method's barrier is along the path whose top is the lowest found by ωB97M-V, though it may start from a minimum beside that path, and every method's highest free energy is on that same path, which needn't be the lowest by the other methods. These calculations missed their check against measurements. ωB97M-V's barriers are 13 kJ/mol (17%) off on average for molecules in water, and order 49 of 53 clearly different pairs rightly, but its differences are about as far off as the measured ones are large. Against films' etch rates it's 27 kJ/mol (30%) off for Si, Ge and their compounds, and 44 (54%) too low for metals' oxides. It orders only 24 of 35 clear pairs of films rightly, and wrongly makes nitride faster than silica in dilute HF, and Ge slower than Si in H₂O₂.", {"for": ["OH⁻", "F⁻", "HF₂⁻", "HO₂⁻, as an oxidant"], "about": "The continuum alone hydrates a small ion too weakly, so with few waters the separate reactants lie too high, by tens of kJ/mol where there are none, and the levels above them are too low. The barrier can still be much higher, with so little water to carry a proton or hydrate the group that leaves."}, {"for": ["OH⁻"], "about": "Water's own path also runs in such a bath, so a barrier above water's doesn't mean that this etchant slows the step."}, {"for": ["H₂O₂, as an oxidant", "HO₂⁻, as an oxidant"], "about": "In our oxidations by peroxides, ωB97M-V is on average 14 kJ/mol (about 12% of the barrier) above CCSD(T) at 100 highest saddles whose O–O is over 1.7 Å, by up to 49, but on average level with it at 292 shorter ones. So a barrier with a long O–O is probably too high, and its choice between two mechanisms with unlike O–O lengths is unreliable."}, {"for": ["H₂O₂, as an oxidant", "HO₂⁻, as an oxidant"], "about": "The products' complex is the lowest oxidised form that was found, which may lie further steps beyond the last saddle."}], "members": [{"member": "water", "note": "Direct.", "ωB97M-V": 146.6, "PBE0-D3(BJ)": 148.5, "r²SCAN-D4": 145.4, "LC-ωPBE-D3(BJ)": 163.8, "CCSD(T)": 159.5, "ωB97M-V in C-PCM": 150.4}, {"member": "OH⁻", "note": "Associative.", "ωB97M-V": 52.7, "PBE0-D3(BJ)": 59.1, "r²SCAN-D4": 57.9, "LC-ωPBE-D3(BJ)": 56.2, "CCSD(T)": 57.6, "ωB97M-V in C-PCM": 49.8}, {"member": "HF", "note": "Direct.", "ωB97M-V": 163.3, "PBE0-D3(BJ)": 159.6, "r²SCAN-D4": 140.4, "LC-ωPBE-D3(BJ)": 166.1, "CCSD(T)": 177.5, "ωB97M-V in C-PCM": 164.5}, {"member": "F⁻", "note": "Associative.", "ωB97M-V": 17.5, "PBE0-D3(BJ)": 27.4, "r²SCAN-D4": 24.4, "LC-ωPBE-D3(BJ)": 23.3, "CCSD(T)": 20.8, "ωB97M-V in C-PCM": 18.1}, {"member": "HF₂⁻", "note": "Associative. Its record lists a doubt.", "ωB97M-V": 40.8, "PBE0-D3(BJ)": 50.7, "r²SCAN-D4": 51.6, "LC-ωPBE-D3(BJ)": 63.3, "CCSD(T)": 40.8, "ωB97M-V in C-PCM": 37.6}, {"member": "H₂O₂, as an oxidant", "note": "Oxidation in several steps. Its record lists a doubt.", "ωB97M-V": 121.7, "PBE0-D3(BJ)": 121.3, "LC-ωPBE-D3(BJ)": 126.5, "CCSD(T)": 131.2, "ωB97M-V in C-PCM": 125.4}, {"member": "HO₂⁻, as an oxidant", "note": "Oxidation in several steps.", "ωB97M-V": 30.8, "PBE0-D3(BJ)": 37.9, "r²SCAN-D4": 34.7, "LC-ωPBE-D3(BJ)": 44.3, "CCSD(T)": 34.5, "ωB97M-V in C-PCM": 30.2}]}, {"quantity": "the path's highest free energy above the separate reactants at 25 °C, in kJ/mol", "methods_and_checks": ["Each cluster is a free molecule, whose name gives the bond that breaks after a dash, or as atoms 1 and 2 of its SMILES, and one step's rate isn't a film's etch rate. The functionals' values are def2-TZVPD single points by PySCF 2.15.1, in SMD water unless another continuum is named, on B3LYP-D4's structures, which a learned potential proposed, and with B3LYP-D4's vibrations. Any CCSD(T) is Psi4 1.11's DLPNO, with MP2's correction to the basis limit and ωB97M-V's solvation. The separate reactants are the cluster alone, and the etchant with its waters, each at 1 mol/L but for water, which is pure. Every method's barrier is along the path whose top is the lowest found by ωB97M-V, though it may start from a minimum beside that path, and every method's highest free energy is on that same path, which needn't be the lowest by the other methods. These calculations missed their check against measurements. ωB97M-V's barriers are 13 kJ/mol (17%) off on average for molecules in water, and order 49 of 53 clearly different pairs rightly, but its differences are about as far off as the measured ones are large. Against films' etch rates it's 27 kJ/mol (30%) off for Si, Ge and their compounds, and 44 (54%) too low for metals' oxides. It orders only 24 of 35 clear pairs of films rightly, and wrongly makes nitride faster than silica in dilute HF, and Ge slower than Si in H₂O₂.", {"for": ["OH⁻", "F⁻", "HF₂⁻", "HO₂⁻, as an oxidant"], "about": "The continuum alone hydrates a small ion too weakly, so with few waters the separate reactants lie too high, by tens of kJ/mol where there are none, and the levels above them are too low. The barrier can still be much higher, with so little water to carry a proton or hydrate the group that leaves."}, {"for": ["OH⁻"], "about": "Water's own path also runs in such a bath, so a barrier above water's doesn't mean that this etchant slows the step."}, {"for": ["H₂O₂, as an oxidant", "HO₂⁻, as an oxidant"], "about": "In our oxidations by peroxides, ωB97M-V is on average 14 kJ/mol (about 12% of the barrier) above CCSD(T) at 100 highest saddles whose O–O is over 1.7 Å, by up to 49, but on average level with it at 292 shorter ones. So a barrier with a long O–O is probably too high, and its choice between two mechanisms with unlike O–O lengths is unreliable."}, {"for": ["H₂O₂, as an oxidant", "HO₂⁻, as an oxidant"], "about": "The products' complex is the lowest oxidised form that was found, which may lie further steps beyond the last saddle."}], "members": [{"member": "water", "ωB97M-V": 146.6, "PBE0-D3(BJ)": 148.5, "r²SCAN-D4": 145.4, "LC-ωPBE-D3(BJ)": 163.8, "CCSD(T)": 159.5, "ωB97M-V in C-PCM": 150.4}, {"member": "OH⁻", "ωB97M-V": -2.9, "PBE0-D3(BJ)": -1.0, "r²SCAN-D4": -7.0, "LC-ωPBE-D3(BJ)": 3.2, "CCSD(T)": 0.7, "ωB97M-V in C-PCM": -26.7}, {"member": "HF", "ωB97M-V": 163.3, "PBE0-D3(BJ)": 159.6, "r²SCAN-D4": 140.4, "LC-ωPBE-D3(BJ)": 166.1, "CCSD(T)": 177.5, "ωB97M-V in C-PCM": 164.5}, {"member": "F⁻", "ωB97M-V": -23.4, "PBE0-D3(BJ)": -19.7, "r²SCAN-D4": -30.1, "LC-ωPBE-D3(BJ)": -15.6, "CCSD(T)": -21.6, "ωB97M-V in C-PCM": -22.1}, {"member": "HF₂⁻", "ωB97M-V": 34.7, "PBE0-D3(BJ)": 43.0, "r²SCAN-D4": 37.9, "LC-ωPBE-D3(BJ)": 62.5, "CCSD(T)": 34.8, "ωB97M-V in C-PCM": 31.5}, {"member": "H₂O₂, as an oxidant", "ωB97M-V": 121.7, "PBE0-D3(BJ)": 121.3, "LC-ωPBE-D3(BJ)": 126.5, "CCSD(T)": 131.2, "ωB97M-V in C-PCM": 125.4}, {"member": "HO₂⁻, as an oxidant", "ωB97M-V": 0.7, "PBE0-D3(BJ)": 1.1, "r²SCAN-D4": -7.6, "LC-ωPBE-D3(BJ)": 16.2, "CCSD(T)": 3.2, "ωB97M-V in C-PCM": -21.4}]}, {"quantity": "the free energy of the whole reaction with the neutral reagent, between separate molecules with no explicit water at 25 °C, in kJ/mol", "methods_and_checks": ["Each cluster is a free molecule, whose name gives the bond that breaks after a dash, or as atoms 1 and 2 of its SMILES, and one step's rate isn't a film's etch rate. The functionals' values are def2-TZVPD single points by PySCF 2.15.1, in SMD water unless another continuum is named, on B3LYP-D4's structures, which a learned potential proposed, and with B3LYP-D4's vibrations. Any CCSD(T) is Psi4 1.11's DLPNO, with MP2's correction to the basis limit and ωB97M-V's solvation. The separate reactants are the cluster alone, and the etchant with its waters, each at 1 mol/L but for water, which is pure.", "Against eight measured equilibria, ωB97M-V's net reactions are 28 kJ/mol (109%) too favourable for the four in which HF replaces a borate's OH, and 6 (47%) off on average for the rest.", {"for": ["HF"], "about": "Against the NBS tables (Wagman et al., J. Phys. Chem. Ref. Data 11, Suppl. 2, 1982), ωB97M-V in SMD hydrates a lone HF 14 kJ/mol (43%) too weakly, and a water 4 kJ/mol (16%) too strongly, which by itself makes the side with HF too high."}], "members": [{"member": "water", "ωB97M-V": -129.6, "PBE0-D3(BJ)": -109.9, "r²SCAN-D4": -124.5, "LC-ωPBE-D3(BJ)": -115.9, "CCSD(T)": -125.7, "ωB97M-V in C-PCM": -133.7}, {"member": "HF", "ωB97M-V": -163.8, "PBE0-D3(BJ)": -142.8, "r²SCAN-D4": -160.7, "LC-ωPBE-D3(BJ)": -148.9, "CCSD(T)": -160.9, "ωB97M-V in C-PCM": -165.5}, {"member": "H₂O₂, as an oxidant", "ωB97M-V": -546.9, "PBE0-D3(BJ)": -521.1, "r²SCAN-D4": -536.5, "LC-ωPBE-D3(BJ)": -535.5, "CCSD(T)": -557.8, "ωB97M-V in C-PCM": -549.1}], "agreement": {"margin": 4.0, "all methods": {"on_each_member's_sign": {"agree": 3, "disagree": 0}, "on_each_pair's_order": {"agree": 3, "disagree": 0}}, "PBE0-D3(BJ) against ωB97M-V": {"on_each_member's_sign": {"agree": 3, "disagree": 0}, "on_each_pair's_order": {"agree": 3, "disagree": 0}, "mean_difference": 22.2, "mean_absolute_difference_as_percent_of_the_mean_size": 7.9, "mean_absolute_difference_in_changes_between_members_as_percent_of_their_mean_size": 1.5}, "r²SCAN-D4 against ωB97M-V": {"on_each_member's_sign": {"agree": 3, "disagree": 0}, "on_each_pair's_order": {"agree": 3, "disagree": 0}, "mean_difference": 6.2, "mean_absolute_difference_as_percent_of_the_mean_size": 2.2, "mean_absolute_difference_in_changes_between_members_as_percent_of_their_mean_size": 1.7}, "LC-ωPBE-D3(BJ) against ωB97M-V": {"on_each_member's_sign": {"agree": 3, "disagree": 0}, "on_each_pair's_order": {"agree": 3, "disagree": 0}, "mean_difference": 13.3, "mean_absolute_difference_as_percent_of_the_mean_size": 4.8, "mean_absolute_difference_in_changes_between_members_as_percent_of_their_mean_size": 0.8}, "CCSD(T) against ωB97M-V": {"on_each_member's_sign": {"agree": 3, "disagree": 0}, "on_each_pair's_order": {"agree": 3, "disagree": 0}, "mean_difference": -1.37, "mean_absolute_difference_as_percent_of_the_mean_size": 2.1, "mean_absolute_difference_in_changes_between_members_as_percent_of_their_mean_size": 3.5}, "ωB97M-V in C-PCM against ωB97M-V": {"on_each_member's_sign": {"agree": 3, "disagree": 0}, "on_each_pair's_order": {"agree": 3, "disagree": 0}, "mean_difference": -2.67, "mean_absolute_difference_as_percent_of_the_mean_size": 1.0, "mean_absolute_difference_in_changes_between_members_as_percent_of_their_mean_size": 0.6}}}]}